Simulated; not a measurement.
{"formula": "K6MnSe4", "space_group": "P6_3mc", "property": "band gap", "method": {"name": "HSE06, without phonons or spin–orbit coupling", "program": "dft", "known_error": "In our tests on eight chalcogenides of divalent manganese, HSE06 missed the measured gap by 0.3 eV on average, and was about 1 eV too narrow in the one oxide."}, "notes": ["Excitations within a partly filled d shell can absorb light far below this gap.", "The remaining notes are on the crystal's structure and ground state.", "r²SCAN+rVV10 can choose the wrong magnetic order, or give one to a crystal that really has none."], "values": {"band_gap_eV": 2.58, "gap_type": "indirect, but nearly direct", "valence_top_at": "K", "conduction_bottom_at": "Γ", "least_direct_gap_eV": 2.59, "least_direct_gap_at": "Γ"}, "structure": {"cell": {"a": 10.207, "c": 7.835}, "sites": [["K", "6c", 0.1472, 0.8528, 0], ["K", "6c", 0.4732, 0.5268, 0.3186], ["Mn", "2b", "1/3", "2/3", 0.7016], ["Se", "2b", "1/3", "2/3", 0.0299], ["Se", "6c", 0.1948, 0.8052, 0.601]], "relaxed_in": "r²SCAN+rVV10", "starting_structure": "a measured one from the Crystallography Open Database"}, "ground_state": {"method": "r²SCAN+rVV10", "program": "dft", "energy_above_hull_meV_per_atom": 0, "band_gap_eV": 1.85, "magnetic_order": "antiferromagnetic"}, "notes_on_the_results": {"notes": ["The remaining notes are on the crystal's structure and ground state.", "The spins lie 7.1 Å or more apart and hardly couple, so they would be paramagnetic at all but the lowest temperatures."]}, "run_times": {"this_property": ["HSE06 single point with band energies (22 atoms, 12 k-points, bands at 4 k-points, spin-polarised): 2.1 min on 32 vCPUs (AMD EPYC)."]}}